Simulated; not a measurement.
{"formula": "GdMn2O5", "space_group": "Pbam", "property": "Mössbauer parameters", "of": {"nucleus": "155Gd"}, "method": {"name": "r²SCAN", "program": "dft", "known_error": "In our tests its isomer shifts missed 17 measured ones by 0.02 mm/s on average, of a range of 0.7."}, "notes": ["The parameters are for atoms at rest. Velocities are for the γ ray of 86.5 keV. They are calculated without the U, on the structure and in the magnetic order that r²SCAN+U gave. The coupling is eQVzz, for the ground level's tabulated quadrupole moment Q of +1270 mb (Stone, IAEA, INDC(NDS)-0833, 2021).", "The isomer shift is against a source in SmPd₃, from the density at the nucleus by a straight line that is fitted to the measured shifts of 17 sites. Thirteen of those sites are in closely related silicides, and none is in an oxide. In our tests on three metals, Vzz was 0.4 to 1.6 times the measured one.", "Spin–orbit coupling is left out, which can move the gradients at and beside Gd. In our tests it moved some heavy elements' by next to nothing, and Bi's in Bi₂Se₃ by over half.", "The gradients are those of the magnetic state, whose order, uneven filling of the orbitals or slight distortion can give a site a gradient or an asymmetry that the structure's symmetry forbids.", "A range runs over a site's atoms, which the magnetic state makes differ.", "The remaining notes are on the crystal's structure and ground state.", "In our tests on oxides, the gap in r²SCAN with a U missed measured ones by 0.5 eV on average, and was about as often too wide as too narrow.", "r²SCAN+U can choose the wrong magnetic order, or give one to a crystal that really has none."], "caution": "The crystal's structure or ground state is in some doubt; see the notes after the results.", "structure": {"cell": {"a": 7.352, "b": 8.552, "c": 5.701}, "sites": [["Gd", "4g", 0.1388, 0.3281, 0], ["Mn", "4e", 0, 0, 0.2558], ["Mn", "4h", 0.0881, 0.6501, 0.5], ["O", "4f", 0, 0.5, 0.2741], ["O", "4g", 0.1605, 0.0542, 0], ["O", "4h", 0.1513, 0.0657, 0.5], ["O", "8i", 0.1029, 0.7943, 0.2454]], "relaxed_in": "r²SCAN+U (U = 1.7 eV on Mn)", "starting_structure": "a measured one from the Crystallography Open Database"}, "values": {"sites": {"Gd": {"isomer_shift_mm_per_s": 0.55, "quadrupole_coupling_mm_per_s": 5.1, "Vzz_1e21_V_per_m2": 11.6, "asymmetry": {"from": 0.32, "to": 0.34}, "Vzz_axis": "along c"}}}, "ground_state": {"method": "r²SCAN+U", "program": "dft", "energy_above_hull_meV_per_atom": 0, "magnetic_order": "antiferromagnetic"}, "notes_on_the_results": {"notes": ["No hyperfine field is given, since in our tests at Eu and Gd its contact part was 3 to 8 times the whole measured field.", "The remaining notes are on the crystal's structure and ground state.", "The electrons with a U may settle in several states, and this is the lowest that a search found in this cell."]}, "run_times": {"this_property": ["r²SCAN single point, 2 runs (64 atoms, spin-polarised): 88 s (12 k-points) and 10 min (60 k-points) on 16 vCPUs.", "r²SCAN single point with electric field gradients (64 atoms, 60 k-points, spin-polarised): 3.0 min on 16 vCPUs (AMD EPYC).", "Together these used 4.0 vCPU-hours."]}}